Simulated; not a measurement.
{"formula": "Cs2Mg(SeO4)2·6H2O", "space_group": "P2_1/c", "property": "effective masses", "method": {"name": "r²SCAN without spin–orbit coupling or phonons, as the bare bands' conductivity masses, averaged over each edge's carriers at 300 K", "program": "The DFT code and BoltzTraP2 26.3.1", "known_error": "We have no test on bands as narrow as its holes', whose masses depend strongly on the functional, and whose real carriers often hop as small polarons, while in our tests the electrons' masses of 12 semiconductors were 8% off HSE06's."}, "notes": ["A carrier's mass is the harmonic mean over directions.", "The distance to the next band is the least at one k-point, among the states within 0.1 eV of the edge.", "A density-of-states mass gives the effective density of states at 300 K, and can lie under the conductivity mass where a band isn't parabolic.", "Values are capped at 50 mₑ. A heavier mass is only rough, and the interpolation's noise can make it far too light.", "Coordinates of k are in the reciprocal axes of the conventional cell.", "The remaining notes are on the crystal's structure and ground state.", "The gap in r²SCAN is typically 20 to 30% too narrow, by our tests."], "structure": {"cell": {"a": 6.476, "b": 12.998, "c": 9.48, "beta": 106.08}, "sites": [["Cs", "4e", 0.3479, 0.1486, 0.6334], ["Mg", "2a", 0, 0, 0], ["H", "4e", 0.011, 0.6799, 0.6489], ["H", "4e", 0.0741, 0.5939, 0.768], ["H", "4e", 0.0909, 0.1276, 0.2327], ["H", "4e", 0.3134, 0.0943, 0.2055], ["H", "4e", 0.3138, 0.6352, 0.5219], ["H", "4e", 0.3331, 0.5582, 0.4017], ["Se", "4e", 0.2595, 0.6447, 0.1012], ["O", "4e", 0.0067, 0.1062, 0.8347], ["O", "4e", 0.0403, 0.6859, 0.1411], ["O", "4e", 0.16, 0.1061, 0.1579], ["O", "4e", 0.1972, 0.5726, 0.9531], ["O", "4e", 0.2852, 0.5632, 0.4909], ["O", "4e", 0.4047, 0.7439, 0.0779], ["O", "4e", 0.4068, 0.5751, 0.2385]], "relaxed_in": "r²SCAN", "starting_structure": "a calculated one from the Materials Project"}, "values": {"electron_mass_mₑ": 0.63, "electron_masses_by_direction_mₑ": {"at 22° from a": 0.61, "along [101]": 0.63, "along b": 0.65}, "electron_density_of_states_mass_mₑ": 0.62, "effective_density_of_conduction_states_at_300_K_per_cm3": 1.2e+19, "conduction_bottom_at": "Γ", "distance_to_the_next_conduction_band_eV": 0.49, "hole_mass_mₑ": 34, "hole_masses_by_direction_mₑ": {"along b": 23, "at 13° from the normal to the bc plane": 29, "at 13° from c": "over 50"}, "hole_density_of_states_mass_mₑ": 19, "effective_density_of_valence_states_at_300_K_per_cm3": 2e+21, "valence_top_at": "near k = (0.3, 0, −0.35)", "distance_to_the_next_valence_band_eV": 0.0}, "ground_state": {"method": "r²SCAN", "program": "dft", "energy_above_hull_meV_per_atom": 0, "magnetic_order": "none"}, "notes_on_the_results": {"notes": ["The valence band comes within 0.02 eV of its top at Γ too.", "Holes, whose edge lies at a point near k = (0.3, 0, −0.35): 23.1 mₑ along b, 28.8 at 13° from the normal to the bc plane and 100 at 13° from c, with a harmonic mean of 34.2. Their band comes within 0.02 eV of that edge at Γ, where the gap counts as direct. Their density-of-states mass, with all bands and valleys, is 18.5 mₑ. At the edge's own wavevector, the next band lies 0.04 eV lower. Among the states within 0.1 eV of the edge, that vertical distance falls to zero."]}, "run_times": {"this_property": ["r²SCAN single point with band energies, 7 runs (62 atoms, 12 k-points): from 10 s (bands at 1 k-point) to 1.8 min (bands at 320 k-points) on 16 vCPUs (AMD EPYC), summing to 6.6 min.", "BoltzTraP2, band interpolation and Boltzmann transport (62 atoms, 14 bands, 373 irreducible k-points): 17 s on 4 vCPUs (AMD EPYC).", "Together these used 1.8 vCPU-hours."]}}